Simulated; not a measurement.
{"formula": "RbNa2AgO2", "space_group": "Pnnm", "property": "electric field gradients and quadrupole couplings", "method": {"name": "r²SCAN", "program": "dft", "known_error": "In our tests on 74 crystals, 83 quadrupole couplings of various elements lay typically 10% from the measured ones, and within 25% four times in five, though small ones can be far off."}, "notes": ["The gradients are for atoms at rest. Vzz is the tensor's principal value of largest size. A coupling is the size of eQVzz/h, for the isotope's tabulated quadrupole moment Q (Stone, IAEA, INDC(NDS)-0833, 2021).", "The remaining notes are on the crystal's structure and ground state.", "r²SCAN puts Cu's and Ag's filled d levels too high, so such a compound's gap is typically 0.8 to 1.5 eV too narrow, and can close."], "structure": {"cell": {"a": 5.647, "b": 10.039, "c": 3.993}, "sites": [["Rb", "2a", 0, 0, 0], ["Na", "4g", 0.43, 0.2291, 0], ["Ag", "2c", 0, 0.5, 0], ["O", "4g", 0.2272, 0.6559, 0]], "relaxed_in": "r²SCAN", "starting_structure": "a calculated one, made by putting other elements into a structure from the Materials Project or the Crystallography Open Database and relaxing it with the learned potential PET-OMat"}, "values": {"sites": {"Rb": {"Vzz_1e21_V_per_m2": 9.23, "asymmetry": 0.37, "isotope": "87Rb", "quadrupole_coupling_size_MHz": 29.8, "highest_NQR_line_MHz": 15.2}, "Na": {"Vzz_1e21_V_per_m2": 2.93, "asymmetry": 0.12, "Vzz_axis": "at 88° to its shortest bond (to O)", "isotope": "23Na", "quadrupole_coupling_size_MHz": 7.38, "highest_NQR_line_MHz": 3.7}, "Ag": {"Vzz_1e21_V_per_m2": -26.3, "asymmetry": 0.02}, "O": {"Vzz_1e21_V_per_m2": 8.49, "asymmetry": 0.15, "isotope": "17O", "quadrupole_coupling_size_MHz": 5.26, "highest_NQR_line_MHz": 1.57}}}, "ground_state": {"method": "r²SCAN", "program": "dft", "energy_above_hull_meV_per_atom": 12, "magnetic_order": "none"}, "notes_on_the_results": {"notes": ["Among the atoms of Na, Vzz lies along 2 different directions."]}, "run_times": {"this_property": ["r²SCAN single point with electric field gradients (12 atoms, 180 k-points): 14 s on 4 vCPUs (Intel Xeon)."]}}